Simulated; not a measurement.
{"formula": "TlZnInF6", "space_group": "Imma", "property": "band gap", "method": {"name": "HSE06, without phonons or spin–orbit coupling, but for the values that name the coupling", "program": "dft", "known_error": "In our tests on ten halides of Tl or Pb, HSE06 without spin–orbit coupling missed the measured gap by 0.3 eV on average, either way."}, "notes": ["The change that spin–orbit coupling makes to the gap is from HSE06 made self-consistent with it.", "In our tests on five halides of Tl or Pb, HSE06's gap with the coupling was 0.4 to 1.0 eV narrower than the measured one.", "Coordinates of k are in the reciprocal axes of the conventional cell."], "structure": {"cell": {"a": 7.389, "b": 7.772, "c": 10.863}, "sites": [["Tl", "4e", 0, 0.25, 0.5398], ["Zn", "4c", 0.25, 0.25, 0.25], ["In", "4a", 0, 0, 0], ["F", "4e", 0, 0.25, 0.3068], ["F", "4e", 0, 0.25, 0.9259], ["F", "16j", 0.2095, 0.0678, 0.1166]], "relaxed_in": "r²SCAN", "starting_structure": "a calculated one from the Alexandria database"}, "values": {"band_gap_eV": 5.89, "gap_type": "indirect", "valence_top_at": "Γ", "conduction_bottom_at": "zone-boundary point k = (0, 0, 1)", "least_direct_gap_eV": 6.03, "least_direct_gap_at": "Γ", "band_gap_with_spin_orbit_eV": 5.64, "least_direct_gap_with_spin_orbit_eV": 5.74}, "ground_state": {"method": "r²SCAN", "program": "dft", "energy_above_hull_meV_per_atom": 24, "band_gap_eV": 4.29, "band_gap_with_spin_orbit_eV": 4.05, "magnetic_order": "none"}, "run_times": {"this_property": ["HSE06 single point with band energies (18 atoms, 16 k-points, bands at 2 k-points): 17 s on 16 vCPUs (Intel Xeon).", "HSE06 single point (18 atoms, 16 k-points): 10 s on 16 vCPUs (Intel Xeon).", "HSE06+SOC single point (18 atoms, 16 k-points): 72 s on 16 vCPUs (Intel Xeon).", "Together these used 26 vCPU-minutes."]}}